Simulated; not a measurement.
{"material": "amorphous SiO₂/largely crystalline HfO₂ with an oxide layer of 75% Pm and 25% Ce", "family": "dipole layers between amorphous silica and largely crystalline hafnia", "design": {"dopant": "Ce", "codopant": "Pm", "share": 75}, "added_cations_1e14_per_cm2": {"Ce": 1.81, "Pm": 5.44}, "method": "Learned potentials made this structure. NEP89 quenched the two films, and PET-MAD relaxed them, and then, with every mass set to 25 u, melted the middle of the stack at 5000 K, held it at 3200 K for 4.5 ps, cooled it to 1400 K in 9 ps and then to 100 K, and relaxed it. r²SCAN in our DFT code at 500 eV (PAW, Γ point, dipole correction) then relaxed it for up to 12 steps, towards 0.12 eV/Å. Atoms tagged 0 stayed where the potentials put them, and those tagged 2 moved as one body. The undoped stacks' and crystalline oxides' values were calculated beforehand in our DFT code, with the same PAW files. A threshold shift is the vacuum step of a blank, which is the same stack with a layer of HfO₂, less this stack's. The learned potential is poor for open 4f shells, so it melted La in place of Pm, and only the DFT relaxation tells the two apart. There Pm is trivalent, with its 4f electrons held in the core, so their levels are left out of the gap.", "check_against_measurements": "This method missed its check: for six elements, differences between mean shifts were 0.32 V off, where 0.25 was allowed and predicting no change gives 0.44. That supports a large change's direction, and not its size. The other quantities are unchecked. No measured shift was compared for Ce. No measured shift was compared for Pm.", "limits": "There is no silicon channel, gate metal or fixed charge, and the layer was put at the interface by hand. The potentials have no explicit long-range electrostatics. PET-MAD's energies favour large dipoles more than r²SCAN's do, so it probably exaggerates differences between layers. The slab's free faces can set its gap. The melt's height is fixed by an assumed volume for each oxide, which the added thickness mostly repeats.", "note": "This is one small glass. Its step scatters from glass to glass by 0.6 to 1.2 V, depending on the layer, so only the mean of many is a prediction. A state's shares are as our DFT code divides it among the atoms, and another division would give other shares.", "caution": "Some of these results are doubtful; see the notes after them.", "zero_of_the_shifts": "The blank only adds HfO₂ to HfO₂, which should shift nothing, yet its vacuum step lies 0.26 ± 0.05 V from that of the stack with no layer, for an unknown cause. So the zero of these shifts is unsure by about that much, and those from the blank were mostly more negative than the measured ones.", "threshold_shift_of_all_cells_V": {"mean": -0.546, "standard_error": 0.064, "cells": 127, "mean_from_the_stack_with_no_layer": -0.279}, "r2SCAN": {"vacuum_step_hafnia_less_silica_eV": -0.358, "slab_gap_eV": 1.565, "highest_filled_state_shares": {"O": 0.88, "Si": 0.01, "Hf": 0.01, "Pm": 0.02, "Ce": 0.08}, "lowest_empty_state_shares": {"O": 0.04, "Si": 0.0, "Hf": 0.0, "Pm": 0.0, "Ce": 0.95}, "threshold_shift_V": -1.26, "largest_force_left_eV_per_angstrom": 0.104, "dopants": {"Ce": {"effective_coordination_number": 5.69, "oxygen_bond_angstrom": 2.272, "share_of_its_oxygens_on_Si": 0.38, "share_of_its_oxygens_on_Hf": 0.69}, "Pm": {"effective_coordination_number": 5.49, "oxygen_bond_angstrom": 2.377, "share_of_its_oxygens_on_Si": 0.74, "share_of_its_oxygens_on_Hf": 0.33}}, "Si_O_Si_bridges": 39, "oxygens_on_one_Si": 20, "O_O_bonds": 0}, "structure_from_the_learned_potentials": {"cell_angstrom": [10.5, 10.5, 30.0], "elements": "O O O O O O Si Si O Si Si O Si Si O O O Si O O O O O Si O Si O O O O O O Si O O Si Si Si O Si O O O O Si O O O Si O O Si Si Si O Si O O O Si O Si O O O Si O O O Si O O O Hf O Hf O O Hf O O O O O Hf Hf O O O O O O Hf O Hf O O O O Hf O O O O O O Hf Hf Hf Hf O O Hf O O O Hf Hf O O O Hf O O O Hf Hf Hf O Hf O O O Hf Hf O O Hf O O O O O Hf O Pm O Ce Pm O O O Pm O O Pm O O Ce O O O Pm O Pm", "tags": "010010110101110000001111100001100101110110010101000011100010001111111111211221122212122212112112111122211112121122222122212122222121121112112111111111111111111111111", "positions_angstrom": [[6.141, 8.973, 7.666], [1.878, 3.072, 13.927], [9.391, 1.949, 9.426], [10.166, 5.298, 6.62], [1.097, 7.794, 10.214], [6.963, 2.756, 8.779], [8.34, 3.192, 9.558], [8.843, 2.139, 12.215], [1.742, 6.793, 5.848], [4.36, 10.216, 10.816], [8.683, 5.002, 7.226], [8.892, 0.638, 11.516], [5.421, 4.487, 12.155], [1.471, 6.771, 17.31], [5.403, 3.307, 6.821], [3.148, 7.397, 8.025], [1.824, 9.548, 8.349], [3.17, 6.574, 6.62], [3.683, 3.306, 8.799], [4.172, 9.455, 9.415], [5.014, 7.148, 15.076], [5.216, 3.356, 15.453], [2.993, 10.499, 14.675], [3.535, 2.764, 10.348], [7.028, 7.44, 10.137], [0.199, 6.823, 6.37], [8.494, 9.266, 6.942], [4.538, 7.1, 5.892], [6.724, 8.22, 5.371], [4.292, 3.873, 11.176], [1.722, 7.82, 15.942], [7.877, 6.436, 7.005], [0.592, 8.653, 8.936], [2.068, 2.728, 11.07], [10.077, 9.801, 9.42], [9.045, 0.42, 9.89], [0.606, 8.3, 14.805], [6.154, 8.092, 11.404], [7.638, 0.006, 9.18], [6.508, 7.107, 14.451], [1.2, 7.929, 18.468], [3.407, 5.007, 6.872], [8.854, 4.558, 8.8], [10.067, 7.149, 14.378], [5.357, 8.448, 6.309], [6.466, 5.139, 11.065], [4.016, 9.436, 6.651], [4.213, 1.295, 10.563], [8.147, 7.855, 6.16], [7.968, 3.675, 6.541], [6.979, 1.038, 6.833], [7.304, 10.127, 7.654], [8.995, 2.665, 16.992], [5.928, 6.183, 9.977], [5.06, 5.453, 19.038], [4.506, 4.257, 7.787], [0.11, 7.644, 7.772], [5.345, 5.358, 8.701], [3.006, 6.129, 17.212], [3.329, 9.028, 8.1], [9.567, 7.525, 5.392], [6.842, 2.643, 7.169], [8.161, 3.208, 11.171], [1.406, 0.758, 12.663], [0.155, 5.971, 16.738], [1.406, 2.376, 12.551], [4.827, 7.164, 10.833], [5.813, 9.674, 11.343], [6.613, 7.76, 12.912], [2.363, 10.108, 13.285], [1.542, 8.678, 13.437], [3.334, 9.656, 11.98], [10.361, 3.68, 24.627], [7.045, 3.541, 14.803], [8.577, 8.008, 18.701], [10.359, 10.371, 23.102], [5.109, 9.253, 22.815], [6.936, 5.364, 20.904], [4.977, 6.906, 20.429], [5.109, 6.531, 22.615], [5.11, 4.001, 22.805], [6.857, 3.682, 24.625], [3.101, 3.333, 17.013], [8.609, 9.256, 22.809], [5.245, 1.411, 20.458], [6.859, 5.12, 23.096], [10.362, 6.487, 24.567], [10.357, 1.238, 24.579], [4.936, 2.95, 19.091], [1.608, 9.251, 22.81], [10.362, 5.375, 21.006], [3.297, 5.408, 20.914], [1.608, 7.779, 24.199], [3.387, 0.618, 20.864], [3.298, 4.401, 18.682], [8.61, 4.006, 22.813], [5.4, 8.139, 18.654], [8.772, 5.337, 19.02], [10.407, 9.647, 15.314], [6.915, 9.268, 19.304], [5.117, 1.28, 22.618], [8.609, 6.533, 22.613], [3.356, 8.927, 24.629], [6.872, 0.08, 20.996], [1.456, 5.498, 18.925], [3.43, 0.43, 17.273], [6.757, 4.228, 19.239], [1.609, 2.532, 24.204], [8.655, 6.724, 20.527], [5.108, 7.78, 24.202], [5.868, 10.331, 16.055], [6.931, 2.655, 20.655], [10.361, 5.118, 23.096], [3.36, 6.484, 24.571], [1.614, 6.528, 22.613], [10.357, 8.928, 24.626], [3.359, 10.365, 23.101], [10.297, 9.337, 19.23], [6.858, 6.488, 24.57], [6.86, 8.929, 24.628], [8.61, 1.286, 22.618], [1.529, 1.33, 20.435], [1.611, 3.999, 22.809], [7.46, 7.968, 15.484], [3.36, 3.678, 24.626], [3.36, 5.117, 23.096], [8.608, 7.783, 24.198], [5.111, 2.534, 24.2], [3.362, 1.236, 24.57], [8.555, 1.461, 20.437], [1.605, 1.279, 22.621], [2.004, 3.089, 19.633], [6.888, 7.888, 20.764], [6.859, 10.371, 23.103], [10.484, 4.056, 19.301], [10.344, 0.043, 20.963], [9.601, 1.246, 16.443], [8.61, 2.533, 24.204], [5.739, 0.408, 18.822], [10.233, 2.561, 20.612], [6.864, 1.238, 24.578], [10.363, 7.924, 20.693], [0.096, 3.186, 17.492], [1.682, 6.81, 20.532], [1.888, 5.804, 13.531], [8.117, 10.445, 15.263], [8.212, 2.019, 13.695], [5.073, 1.656, 16.94], [2.518, 7.025, 11.805], [3.288, 7.949, 20.498], [7.355, 2.149, 16.369], [8.913, 3.948, 15.841], [0.015, 4.922, 14.263], [4.608, 5.57, 13.001], [10.326, 2.842, 12.423], [3.62, 5.013, 15.053], [1.066, 0.338, 18.732], [8.612, 0.022, 18.983], [8.39, 6.275, 16.829], [6.178, 3.395, 13.001], [7.236, 5.616, 14.522], [8.425, 2.832, 18.606], [4.184, 8.767, 16.655], [6.915, 4.986, 17.285], [1.491, 1.345, 16.426]]}, "structure_after_r2SCAN": {"cell_angstrom": [10.5, 10.5, 30.0], "elements": "O O O O O O Si Si O Si Si O Si Si O O O Si O O O O O Si O Si O O O O O O Si O O Si Si Si O Si O O O O Si O O O Si O O Si Si Si O Si O O O Si O Si O O O Si O O O Si O O O Hf O Hf O O Hf O O O O O Hf Hf O O O O O O Hf O Hf O O O O Hf O O O O O O Hf Hf Hf Hf O O Hf O O O Hf Hf O O O Hf O O O Hf Hf Hf O Hf O O O Hf Hf O O Hf O O O O O Hf O Pm O Ce Pm O O O Pm O O Pm O O Ce O O O Pm O Pm", "tags": "010010110101110000001111100001100101110110010101000011100010001111111111211221122212122212112112111122211112121122222122212122222121121112112111111111111111111111111", "positions_angstrom": [[6.141, 8.973, 7.666], [1.82, 2.95, 13.888], [9.391, 1.949, 9.426], [10.166, 5.298, 6.62], [1.138, 7.779, 10.182], [6.963, 2.756, 8.779], [8.341, 3.191, 9.551], [8.798, 2.117, 12.181], [1.742, 6.793, 5.848], [4.338, 10.253, 10.793], [8.683, 5.002, 7.226], [8.892, 0.62, 11.493], [5.458, 4.537, 12.063], [1.443, 6.805, 16.999], [5.403, 3.307, 6.821], [3.148, 7.397, 8.025], [1.824, 9.548, 8.349], [3.17, 6.574, 6.62], [3.683, 3.306, 8.799], [4.172, 9.455, 9.415], [4.941, 7.318, 14.864], [5.15, 3.427, 15.2], [2.807, 10.449, 14.531], [3.51, 2.806, 10.348], [7.009, 7.503, 10.008], [0.199, 6.823, 6.37], [8.494, 9.266, 6.942], [4.538, 7.1, 5.892], [6.724, 8.22, 5.371], [4.271, 3.934, 11.146], [1.636, 7.82, 15.599], [7.877, 6.436, 7.005], [0.592, 8.653, 8.936], [2.028, 2.79, 11.037], [10.077, 9.801, 9.42], [9.049, 0.42, 9.881], [0.436, 8.192, 14.506], [6.154, 8.18, 11.267], [7.638, 0.006, 9.18], [6.441, 7.211, 14.258], [1.162, 8.034, 18.084], [3.407, 5.007, 6.872], [8.854, 4.558, 8.8], [10.006, 6.954, 14.048], [5.357, 8.448, 6.309], [6.506, 5.181, 10.976], [4.016, 9.436, 6.651], [4.159, 1.327, 10.579], [8.147, 7.855, 6.16], [7.968, 3.675, 6.541], [6.979, 1.038, 6.833], [7.304, 10.127, 7.654], [9.044, 2.691, 16.647], [5.933, 6.231, 9.927], [5.078, 5.565, 18.623], [4.506, 4.257, 7.787], [0.11, 7.644, 7.772], [5.345, 5.358, 8.701], [3.028, 6.276, 16.901], [3.329, 9.028, 8.1], [9.567, 7.525, 5.392], [6.842, 2.643, 7.169], [8.148, 3.204, 11.146], [1.332, 0.721, 12.442], [0.147, 5.968, 16.403], [1.349, 2.341, 12.473], [4.822, 7.219, 10.753], [5.818, 9.763, 11.259], [6.643, 7.857, 12.751], [2.231, 10.061, 13.121], [1.389, 8.646, 13.169], [3.33, 9.614, 11.929], [10.316, 3.824, 24.194], [7.009, 3.639, 14.666], [8.524, 8.087, 18.263], [10.314, 10.514, 22.669], [5.065, 9.396, 22.382], [6.904, 5.493, 20.489], [4.932, 7.035, 20.002], [5.064, 6.674, 22.183], [5.065, 4.144, 22.373], [6.812, 3.825, 24.192], [3.005, 3.486, 16.658], [8.564, 9.399, 22.376], [5.201, 1.53, 20.06], [6.814, 5.263, 22.663], [10.317, 6.63, 24.134], [10.312, 1.381, 24.146], [4.862, 3.061, 18.716], [1.564, 9.394, 22.377], [10.328, 5.51, 20.568], [3.254, 5.525, 20.454], [1.564, 7.922, 23.766], [3.34, 0.738, 20.454], [3.28, 4.523, 18.348], [8.565, 4.149, 22.38], [5.293, 8.285, 18.251], [8.701, 5.435, 18.614], [10.089, 9.431, 15.027], [6.852, 9.37, 18.862], [5.072, 1.423, 22.185], [8.564, 6.677, 22.18], [3.311, 9.07, 24.196], [6.846, 0.195, 20.568], [1.409, 5.631, 18.502], [3.374, 0.536, 17.006], [6.732, 4.322, 18.845], [1.564, 2.675, 23.771], [8.602, 6.85, 20.099], [5.064, 7.923, 23.769], [5.782, 10.335, 15.747], [6.899, 2.767, 20.229], [10.317, 5.261, 22.663], [3.315, 6.628, 24.138], [1.569, 6.671, 22.18], [10.313, 9.072, 24.193], [3.314, 10.508, 22.668], [10.249, 9.467, 18.783], [6.814, 6.631, 24.137], [6.815, 9.072, 24.195], [8.566, 1.429, 22.185], [1.483, 1.448, 20.027], [1.566, 4.142, 22.376], [7.435, 8.046, 15.278], [3.316, 3.822, 24.193], [3.315, 5.26, 22.663], [8.564, 7.927, 23.765], [5.066, 2.677, 23.767], [3.317, 1.38, 24.138], [8.526, 1.558, 20.015], [1.56, 1.422, 22.188], [1.945, 3.215, 19.253], [6.836, 8.014, 20.33], [6.815, 10.514, 22.67], [10.439, 4.149, 18.929], [10.284, 0.163, 20.521], [9.682, 1.304, 16.065], [8.565, 2.676, 23.772], [5.715, 0.532, 18.444], [10.199, 2.678, 20.255], [6.819, 1.382, 24.145], [10.299, 8.063, 20.27], [0.132, 3.276, 17.105], [1.618, 6.962, 20.116], [2.012, 5.745, 13.398], [8.056, 10.523, 15.097], [8.116, 1.941, 13.61], [5.031, 1.701, 16.608], [2.58, 7.082, 11.754], [3.236, 8.069, 20.11], [7.37, 2.171, 16.152], [8.931, 3.98, 15.506], [0.154, 4.831, 14.164], [4.712, 5.664, 12.899], [10.276, 2.842, 12.408], [3.687, 5.17, 14.889], [1.007, 0.476, 18.316], [8.555, 0.118, 18.528], [8.392, 6.345, 16.439], [6.216, 3.412, 12.853], [7.136, 5.718, 14.343], [8.51, 2.922, 18.261], [4.017, 8.896, 16.34], [6.909, 4.911, 16.842], [1.539, 1.58, 16.171]]}, "notes_on_the_results": {"known_limit": "Where our DFT code holds a lanthanide's 4f shell in the core, it uses pslibrary's PAW files with an added f projector. That projector was set by agreement with VASP, so a repeat in VASP isn't wholly independent. "}, "run_times": ["melt and quench of 2 cells with the learned potential PET-MAD, 64 runs (165 atoms): 2,588 to 6,067 s each on 4 vCPUs (AMD EPYC, Intel Xeon).", "r²SCAN relaxation in our DFT code, 128 runs (165 atoms): 529 to 2,604 s each on 16 vCPUs (AMD EPYC, Intel Xeon).", "HSE06 single point in our DFT code, 4 runs (165 atoms): 817 to 1,322 s each on 16 vCPUs (AMD EPYC, Intel Xeon)."]}